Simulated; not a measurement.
{"property": "capture of carriers at a defect's level", "host": "zinc-blende GaAs", "formula": "GaAs", "space_group": "F-43m", "defect": "Ga on a site of As next to Si on a site of As", "symbol": "Ga_As–Si_As", "level": "(+1/0)", "series": ["Capture at the levels of Ga_As–Si_As in zinc-blende GaAs", "Capture at the (+1/0) level of Ga_As in zinc-blende GaAs, alone and with a neighbouring defect", "Capture at the (+1/0) level of Si_As in zinc-blende GaAs, alone and with a neighbouring defect"], "method": "Every value is calculated by DFT, and not measured, in our plane-wave PAW DFT code. Each is under its method's name: the screened hybrid HSE06; DD-r²SCAN, which is r²SCAN with a share of 1/ε∞ = 0.086 of unscreened exact exchange; the middle-range hybrid HISS; or plain r²SCAN, whose gap is too narrow. The cell has 216 sites, on r²SCAN's lattice, with one mean-value k-point and smooth cutoffs centred on 300 eV (HSE06 and HISS) and 360 eV (DD-r²SCAN and r²SCAN). The defect's runs and the band edges take large frozen cores for As. Each charge's start came from a search of many sites, shapes and spins in r²SCAN and HSE06, on an earlier build. HSE06 relaxed those starts. To find two states that a downhill path joins, one charge's structure is then given the other charge and relaxed. Each method relaxed both states at those spins, and followed each along the line through the minima, with closed shells kept unpolarised. Lower electronic states were searched for at both minima's structures, and not at the other points. The points take a looser SCF tolerance than the default, which moved a test's energy by under 0.2 meV. Where the carrier leaves its orbital on the defect, the difference of the two curves is extended as a straight line. Levels have Kumagai and Oba's correction (Phys. Rev. B 89, 195205), and count from that method's own band edges. The ions beyond the cell are added, as a second vibration that a point charge displaces, to the relaxation energies, Huang–Rhys factors, light, barriers and cross-sections. Cross-sections follow Alkauskas, Yan and Van de Walle (Phys. Rev. B 90, 075202), on each method's anharmonic curves. All take HSE06's electron–phonon coupling with the bands within 26 meV of the edge, uncorrected for the cell's charge, and a point charge's Sommerfeld factor at HSE06's harmonic mean mass. That analysis is by our own code. There is no spin–orbit coupling, dispersion term, vibrational entropy or narrowing of the gap by vibrations.", "lab_check": {"result": "This kind missed most of the marks that were set before it was compared with measurements. Only its levels passed. The figures are HSE06's, mostly for Si, Ge and GaN, and no gate oxide or silicon nitride was checked.", "levels": "Passed in HSE06 and DD-r²SCAN, and missed in the other two. 55 of 57 were found, and missed by 0.13 eV on average (10% of the gap), and by up to 0.67. DD-r²SCAN's missed by 0.13, HISS's by 0.18 and r²SCAN's by 0.28. Differences within a host missed by 0.14 eV, which is 90% of their mean size, though those over 0.2 eV had the right sign in 93% of pairs. The only three in oxides (Ga₂O₃ and ZnO) were all about 0.4 eV too shallow (34 to 71% of their depth). HSE06's gaps of GaN and AlN are 8% too narrow, and the other hybrids' 5 to 16% too wide. Oxides' gaps may be further off.", "relaxation_energies": "Missed. 20 were too large by 0.17 eV on average (53% of the measured mean), as an offset and not a factor, and the other hybrids' were larger still. In GaN about 0.07 eV of that comes from how the measured ones are defined. Changes within a host were good to 28%, and those over 0.1 eV had the right sign in 96% of pairs. Ten phonon energies were 37% too low, largely as they leave out the ions beyond the cell.", "light": "Missed. All 16 energies were too low, by 0.45 eV on average (17%; DD-r²SCAN's missed by 12% and HISS's by 11%) and by up to 1.3 in ZnO, though changes over 0.2 eV within a host all had the right sign. Ten widths in GaN were within 11% on average, but their order was unreliable.", "cross_sections": "Missed badly. 30 of 44 got a value. The 16 that release under three times their relaxation energy were off by a median factor of 10, and by up to 10⁵. The other 14 were off by a median factor of about 6,000, and by up to 10¹⁰ or more, nearly all too low, as were all 7 at attractive centres.", "barriers": "Missed. The cross-sections' own had a value for only 11, which missed by 0.02 eV on average, or as much as their size. Of the 16 classical barriers on the curves, 8 were under 0.1 eV, and the rest were 0.12 to 2.3 eV. So a high barrier or a small cross-section here doesn't show that the real capture is slow."}, "known_error": "A random sample, of 69 levels of 25 defects, was repeated in HSE06 in a cell about twice as large, at one k-point. In gaps over 2 eV the levels moved by 0.3% of the gap on average, the relaxation energies by 1.5% of their mean and the barriers by 5% of theirs. In narrower gaps those were 1.3%, 7% and 27%, the last mostly in a few cases. Cross-sections typically moved under twofold, but at worst by over 10⁵ (in Ge). By the later, fuller set of those repeats, about one in nine distances between the minima, and one in seven Huang–Rhys factors, moved by 10% or more. Searching 26 crossings in all coordinates changed their barriers by about 20% of their mean, and lowered 5 by over 0.1 eV. In a small cell, VASP's HSE06 repeated 172 sums of the two relaxation energies to 0.3% of their mean in the wider gaps, and to 0.5% in the narrower. In one more it ended in another electronic state, and was 55% higher. A barrier that rests on an extended curve is rough. Searching 61 defects again, with three times the random moves, found a lower state at 7 of their 183 stable charges (4%).", "definitions": "Q is the mass-weighted distance along the straight line from the higher charge's minimum (x = 0) to the lower's (x = 1). A charge's relaxation energy is its energy at the other's structure above its own minimum. Its phonon energy is from the cell's curvature along Q about that minimum, and its Huang–Rhys factor counts the phonons in its relaxation. A barrier on the curves is the least classical energy at which the two states meet, with the carrier at its band's edge. Tunnelling or a crossing off the line can make a real activation energy far lower, and a repulsive centre's field adds to it. Marcus's is (released − λ)²/4λ, for the mean relaxation energy λ, where the two are within twofold. A capture is inverted if it releases more than the final charge's relaxation energy. Light's energies are vertical ones, between the level and that band's edge. They're given where they lie in the gap and both charges keep the carrier on the defect, and don't show that it glows. A width is at half height, for a Gaussian. It takes one vibration along the line for all those in the cell, and so is narrower than they would give wherever soft and stiff ones both take part. A cross-section is for direct capture by many phonons alone, into one final structure, and is the coefficient over √(3kT/m), with the density-of-states mass. It leaves out capture through excited or hydrogen-like states, other vibrations, Auger capture and light, so a real one can be far larger. The carrier is taken to be in its band, though many oxides trap holes by themselves. A host's atom between the sites, with an empty site beside it, has sometimes just swung aside by about 1 Å, with its bonds whole. A small v is a vacancy.", "notes_with_values_in_HSE06_unless_they_name_another_method": ["Some of these results are doubtful; see the notes after them."], "band_gap_eV": {"HSE06": 1.35, "DD-r²SCAN": 1.35, "HISS": 1.72, "r²SCAN": 0.96}, "level_above_valence_band_eV": {"HSE06": 0.01, "DD-r²SCAN": 0.02, "HISS": 0.1, "r²SCAN": -0.12}, "distance_between_the_minima_u½Å": {"HSE06": 2.54, "DD-r²SCAN": 2.43, "HISS": 2.59, "r²SCAN": 2.35}, "longest_move_of_an_atom_Å": {"HSE06": 0.13, "DD-r²SCAN": 0.12, "HISS": 0.16, "r²SCAN": 0.11}, "part_of_each_relaxation_energy_from_ions_beyond_the_cell_eV": 0.01, "states": [{"charge": 1, "net_spin_μB": 2, "structure_in_HSE06": "One Ga lies on a 4-fold site of As, with 4 Ga at 2.55 to 2.93 Å. One Si lies on a 4-fold site of As, with 4 Ga at 2.36 to 2.46 Å. Those two atoms are 4.04 Å apart.", "relaxation_is_a_rough_one_from_an_extended_curve_in": "HSE06, DD-r²SCAN and r²SCAN", "relaxation_energy_eV": {"HSE06": 0.21, "DD-r²SCAN": 0.19, "HISS": 0.24, "r²SCAN": 0.17}, "phonon_energy_meV": {"HSE06": 15, "DD-r²SCAN": 15, "HISS": 16, "r²SCAN": 15}, "Huang_Rhys_factor": {"HSE06": 13.0, "DD-r²SCAN": 12.0, "HISS": 14.0, "r²SCAN": 11.0}}, {"charge": 0, "net_spin_μB": 1, "structure_in_HSE06": "One Ga lies on a 4-fold site of As, with 4 Ga at 2.40 to 2.98 Å. One Si lies on a 4-fold site of As, with 4 Ga at 2.36 to 2.45 Å. Those two atoms are 4.06 Å apart.", "relaxation_energy_eV": {"HSE06": 0.26, "DD-r²SCAN": 0.24, "HISS": 0.3, "r²SCAN": 0.21}, "phonon_energy_meV": {"HSE06": 19, "DD-r²SCAN": 19, "HISS": 20, "r²SCAN": 18}, "Huang_Rhys_factor": {"HSE06": 13.0, "DD-r²SCAN": 12.0, "HISS": 15.0, "r²SCAN": 11.0}}], "electron_capture": {"reaction": "Ga_As–Si_As(+1) + e⁻ → Ga_As–Si_As(0)", "centre": "attractive", "energy_released_eV": {"HSE06": 1.33, "DD-r²SCAN": 1.33, "HISS": 1.61, "r²SCAN": 1.08}, "barrier_rests_on_an_extended_curve_in": "HSE06 and HISS", "barrier_on_the_curves_eV": {"HSE06": 0.78, "DD-r²SCAN": "not found, as too few points count", "HISS": 1.09, "r²SCAN": "not found, as too few points count"}, "Marcus's_barrier_eV": {"HSE06": 1.29, "DD-r²SCAN": 1.44, "HISS": 1.67, "r²SCAN": 1.04}, "emitted_light_eV": {"HSE06": 1.07, "DD-r²SCAN": 1.09, "HISS": 1.31, "r²SCAN": 0.87}, "its_width_at_0_K_eV": {"HSE06": 0.17, "DD-r²SCAN": 0.15, "HISS": 0.18, "r²SCAN": 0.14}, "doubts_on_the_cross_section": "In HSE06 the capture releases over three times its relaxation energy, where one vibration gives far too little, and other routes usually take over. The coupling along the line is very weak, as it is where symmetry forbids it, so other vibrations, or a band just past the edge, may carry the capture. An attractive centre often captures much faster through its hydrogen-like states.", "direct_multiphonon_cross_section_at_300_K_cm²": {"HSE06": "under 1e-24", "HISS": "under 1e-24"}, "in_HSE06": {"coupling_eV_per_u½Å": 0.0005, "coupling_taken_at": "Ga_As–Si_As(+1)", "Sommerfeld_factor_at_300_K": 3.2}}, "hole_capture": {"reaction": "Ga_As–Si_As(0) + h⁺ → Ga_As–Si_As(+1)", "centre": "neutral", "energy_released_eV": {"HSE06": 0.01, "DD-r²SCAN": 0.02, "HISS": 0.1, "r²SCAN": -0.12}, "barrier_on_the_curves_eV": {"HSE06": 0.05, "DD-r²SCAN": 0.04, "HISS": 0.02, "r²SCAN": 0.13}, "Marcus's_barrier_eV": {"HSE06": 0.05, "DD-r²SCAN": 0.04, "HISS": 0.03, "r²SCAN": 0.13}, "absorbed_light_that_frees_the_carrier_eV": {"HSE06": 0.28, "DD-r²SCAN": 0.26, "HISS": 0.41, "r²SCAN": 0.09}, "direct_multiphonon_cross_section_at_300_K_cm²": {"HSE06": 3.8e-15, "DD-r²SCAN": 5.1e-15, "HISS": 1.7e-14}, "its_range_among_the_hybrids_in_decades": 0.7, "in_HSE06": {"coupling_eV_per_u½Å": 0.031, "coupling_taken_at": "Ga_As–Si_As(+1)", "Sommerfeld_factor_at_300_K": 1.0, "coefficient_at_300_K_cm³_per_s": 5.8e-08, "cross_section_cm²": {"150 K": 1.3e-15, "450 K": 4.8e-15}, "its_activation_energy_near_300_K_eV": 0.02}}, "agreement_between_methods": {"the_level_lies": {"in the gap's lower half": "HSE06, DD-r²SCAN and HISS", "outside the gap": "r²SCAN"}, "the_lower_barrier_on_the_curves_is": {"the hole's": "HSE06 and HISS"}, "the_electron's_capture_is": {"inverted": "HSE06, DD-r²SCAN, HISS and r²SCAN"}, "the_hole's_capture_is": {"not inverted": "HSE06, DD-r²SCAN, HISS and r²SCAN"}, "range_of_λ_among_the_hybrids_as_percent_of_its_mean": 23}, "atoms_in_HSE06": {"orbital_that_takes_the_carrier": "By Löwdin's projections at x = 0.5 and one k-point, which can make like atoms differ, it has 25% on Ga1 (mostly p) and 17% on Ga8 (mostly p), and 13% on the half of the atoms that is furthest from the defect.", "bonds_and_near_distances_that_change_most_Å_from_+1_to_0": ["Ga8–Ga1 2.586 → 2.397", "Ga7–Ga1 2.584 → 2.500", "Ga8–As1 2.446 → 2.482", "Ga10–As2 2.457 → 2.421", "Ga7–As3 2.429 → 2.463", "Ga9–As1 2.478 → 2.446"], "columns": "atom | place at x = 0, in Å from the defect's middle | move to x = 1, in Å | moments at x = 0 and 1, in μB | Bader charges likewise", "nearest_atoms": ["Ga1 | -1.43 -0.02 1.42 | 0.03 -0.04 0.08 | 0.48 0.21 | 0.07 0.04", "Si1 | 1.43 0.02 -1.42 | 0.00 0.00 0.01 | 0.00 0.01 | -0.27 -0.27", "Ga2 | 0.26 1.70 -0.25 | -0.02 0.00 -0.01 | 0.03 0.01 | 0.44 0.46", "Ga3 | 2.88 -1.28 -0.05 | -0.01 -0.02 0.02 | 0.00 0.00 | 0.67 0.67", "Ga4 | 0.06 -1.29 -2.87 | -0.01 0.00 0.01 | 0.00 0.00 | 0.67 0.66", "Ga5 | 2.81 1.52 -2.80 | -0.01 -0.01 0.01 | -0.01 0.00 | 0.66 0.65", "Ga6 | -2.85 -1.41 -0.18 | 0.01 0.10 0.03 | 0.16 0.14 | 0.59 0.58", "Ga7 | -2.81 1.65 2.84 | 0.00 -0.03 -0.12 | 0.15 0.10 | 0.59 0.57", "Ga8 | 0.19 -1.41 2.88 | -0.04 0.06 -0.10 | 0.19 0.01 | 0.60 0.55", "As1 | -1.38 -2.73 4.22 | 0.05 0.00 0.00 | 0.04 0.00 | -0.79 -0.80", "As2 | 1.51 -2.77 1.36 | 0.03 -0.03 0.04 | 0.06 0.01 | -0.79 -0.81", "As3 | -1.34 2.98 4.24 | -0.02 -0.03 -0.03 | 0.05 0.06 | -0.79 -0.79", "Ga9 | 0.07 -4.16 5.65 | -0.01 0.00 0.00 | 0.02 0.00 | 0.81 0.81", "Ga10 | 2.91 -4.17 2.82 | 0.02 -0.02 0.00 | 0.02 0.00 | 0.81 0.81"]}, "curves_in_HSE06": {"columns": "x | Q in u½Å | the cell's energy in eV above its own minimum, of Ga_As–Si_As(+1) | of Ga_As–Si_As(0). Brackets mark a point that the curve leaves out, as one charge's electrons are changing their state there or before it, and a dash one that wasn't obtained.", "points": ["-5.32 | -13.51 | 3.025 | –", "-2.98 | -7.57 | 1.097 | –", "-1.87 | -4.75 | 0.578 | –", "-0.87 | -2.20 | 0.131 | (0.550)", "0.00 | 0.00 | 0.000 | 0.247", "0.25 | 0.63 | 0.012 | 0.143", "0.50 | 1.27 | 0.047 | 0.065", "0.75 | 1.90 | 0.105 | 0.017", "1.00 | 2.54 | (0.181) | 0.000", "1.72 | 4.38 | (0.361) | 0.159", "2.39 | 6.06 | – | 0.631", "3.01 | 7.64 | – | 1.433", "3.61 | 9.18 | – | 2.639"]}, "host_crystal": {"primitive_cell_Å": ["2.8340 -2.8341 0.0000", "-2.8340 0.0000 -2.8340", "2.8340 2.8341 0.0000"], "supercell_matrix": [[3, 6, 3], [3, 0, 3], [3, 0, -3]], "nearest_image_Å": 17, "means_over_directions_in_r²SCAN": {"optical_permittivity": 11.67, "static_permittivity": 13.6, "mean_longitudinal_optical_phonon_meV": 36}, "masses_of_one_band_and_valley_in_HSE06": {"electron": {"density_of_states": 0.061, "harmonic_mean": 0.061}, "hole": {"density_of_states": 0.58, "harmonic_mean": 0.13}}}, "notes_on_the_results": {"notes_with_values_in_HSE06_unless_they_name_another_method": ["In the search for starts Ga_As–Si_As(+1) had another spin within 0.1 eV, so its spin is undecided.", "In r²SCAN the search's lowest Ga_As–Si_As(+1) had a net spin of 0 μB, but that method's values here are at HSE06's spin.", "In r²SCAN the level lies outside the gap, so one of the two charges would give up its carrier to a band.", "In this host bonds that should be equal can come out slightly unequal. "]}, "run_times": ["HSE06 relaxation and search for lower electronic states in our DFT code, 3 runs (216 atoms): 36 to 63 s each on one H100.", "HSE06 in our DFT code: both charges' relaxations, the points of both curves, and the searches for lower electronic states (216 atoms): 337 s on one H100.", "HSE06 relaxation of the perfect supercell, and band edges in the primitive cell, in our DFT code (216 atoms): 13 s on one H200.", "HSE06 electron–phonon couplings with the band edges in our DFT code (216 atoms): 216 s on one H100.", "DD-r²SCAN in our DFT code: both charges' relaxations, the points of both curves, and the searches for lower electronic states (216 atoms): 521 s on one H100.", "DD-r²SCAN relaxation of the perfect supercell, and band edges in the primitive cell, in our DFT code (216 atoms): 17 s on one H100.", "HISS in our DFT code: both charges' relaxations, the points of both curves, and the searches for lower electronic states (216 atoms): 439 s on one H100.", "HISS relaxation of the perfect supercell, and band edges in the primitive cell, in our DFT code (216 atoms): 24 s on one H100.", "r²SCAN in our DFT code: both charges' relaxations, the points of both curves, and the searches for lower electronic states (216 atoms): 3,220 s on 32 vCPUs (AMD EPYC 9755).", "r²SCAN relaxation of the perfect supercell, and band edges in the primitive cell, in our DFT code (216 atoms): 34 s on 32 vCPUs (AMD EPYC)."]}